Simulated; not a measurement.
{"material": "amorphous Hf₉₀Y₁₀ oxide", "nominal_atomic_percent": {"Hf": 30.51, "O": 66.1, "Y": 3.39}, "how_its_cells_were_made": "The learned potential PET-MAD-S 1.6 cooled 6 melts of about 100 atoms (starting temperature 4300 to 4500 K) at 95 to 280 K/ps, with its pressure corrected to DFT's, to 45% of their starting temperature, and then to 300 K in a few ps. VASP, in r²SCAN+rVV10 without spin, then relaxed each glass's atoms and volume at 0 K. Springs kept the hot anions from pairing. So fast a quench leaves more disorder than a real glass has, and the composition may really crystallise or unmix.", "cell": "Number 1 of 6. One cell's values scatter about the glass's.", "atoms_in_the_cell": {"Hf": 30, "O": 66, "Y": 4}, "structure": {"method": "A learned potential's quench, last relaxed in r²SCAN+rVV10 by our DFT code.", "cubic_cell_side_angstrom": 10.759, "positions_angstrom": {"Hf": [[8.76, 7.05, 9.5], [0.73, 3.48, 5.64], [9.74, 7.15, 2.4], [6.71, 1.83, 7.85], [6.22, 5.52, 7.22], [4.67, 8.56, 4.73], [1.1, 4.4, 0.21], [9.75, 6.76, 5.64], [4.02, 1.57, 10.54], [2.76, 7.14, 2.06], [6.12, 7.2, 1.33], [6.92, 5.98, 4.01], [3.2, 9.46, 9.14], [6.04, 0.91, 4.9], [6.9, 8.75, 7.17], [3.27, 5.48, 5.39], [1.02, 6.39, 8.24], [6.17, 0.37, 1.84], [8.46, 3.54, 5.55], [9.33, 4.13, 8.74], [6.58, 9.51, 10.0], [6.58, 3.88, 10.62], [10.18, 9.53, 7.6], [1.17, 1.38, 1.49], [3.22, 0.31, 3.58], [1.04, 1.21, 8.83], [9.08, 1.55, 10.74], [9.52, 3.57, 2.59], [1.5, 8.77, 5.11], [0.24, 9.0, 0.36]], "O": [[7.8, 4.01, 3.66], [7.72, 6.31, 2.14], [6.47, 9.21, 1.37], [1.43, 5.3, 6.46], [0.97, 7.37, 1.32], [10.52, 2.91, 9.88], [5.51, 2.32, 1.07], [10.03, 2.44, 4.44], [5.43, 7.34, 3.3], [4.61, 1.86, 3.79], [7.54, 0.37, 0.25], [2.82, 8.8, 3.28], [5.56, 5.04, 1.21], [3.18, 10.14, 5.36], [5.14, 8.78, 8.63], [3.2, 1.08, 1.66], [9.69, 6.01, 7.67], [3.2, 0.85, 8.78], [4.16, 7.47, 0.7], [5.16, 1.83, 6.52], [5.85, 7.27, 5.91], [0.05, 10.12, 5.6], [0.35, 7.43, 4.11], [0.96, 3.26, 1.99], [10.66, 8.13, 9.18], [5.7, 5.08, 9.18], [8.56, 7.34, 4.11], [5.08, 10.2, 3.36], [5.23, 4.85, 4.52], [7.27, 6.94, 7.99], [4.85, 10.55, 10.63], [7.85, 5.56, 5.77], [1.45, 2.32, 7.23], [6.74, 10.69, 8.18], [2.78, 5.18, 0.89], [0.56, 7.82, 6.69], [1.24, 0.58, 3.35], [2.69, 3.48, 5.1], [9.9, 0.61, 8.38], [10.13, 4.86, 4.77], [8.26, 3.17, 1.02], [2.62, 7.51, 8.78], [9.85, 1.54, 1.94], [9.91, 3.38, 6.97], [8.33, 9.04, 8.89], [2.2, 9.5, 0.06], [8.09, 5.14, 9.96], [3.0, 5.68, 3.39], [7.95, 2.57, 9.35], [3.12, 7.5, 5.6], [10.62, 5.56, 9.81], [5.24, 2.58, 9.2], [6.01, 9.83, 5.67], [7.43, 0.73, 3.33], [1.41, 10.06, 8.14], [0.13, 0.36, 10.75], [8.75, 8.59, 6.39], [7.66, 1.65, 5.91], [7.33, 3.81, 7.33], [6.84, 7.51, 10.31], [10.25, 5.24, 1.78], [2.15, 4.8, 9.11], [2.08, 2.36, 10.5], [4.24, 5.0, 7.09], [10.21, 9.37, 2.25], [9.27, 7.81, 0.54]], "Y": [[9.74, 0.18, 3.79], [4.28, 3.9, 2.73], [3.88, 5.98, 9.81], [3.55, 2.89, 7.43]]}}, "density": {"method": "The volume that VASP's r²SCAN+rVV10 gave after the learned potential's quench.", "known_error": "It was 4% from the measured density (root mean square) in 45 oxide glasses and dense films.", "g_per_cm3": 9.02}, "thermal_conductivity": {"method": "Calculated by the harmonic theory of Allen and Feldman, in r²SCAN+rVV10 without spin, by our plane-wave PAW DFT code. That relaxed the cell's atoms again at its volume, to 0.003 eV/Å, and found its force constants by perturbation theory, at 500 eV and Γ. They were interpolated to 4×4×4 wavevectors, with the long-ranged forces of the Born charges. A mode's diffusivity sums its couplings to the others by the heat flux, and we gave that sum's delta function a Gaussian's standard deviation of 1.1 meV, which is four spacings of the lower half of the modes. The modes have Bose–Einstein statistics, and the structure is frozen at every temperature. Anharmonicity, the long free paths of sound waves, any electrons' heat and a film's interfaces are left out.", "known_error": "It usually reads low, and it failed its check on films. For about 55 bulk oxide glasses at room temperature, it gave a median 0.8 of the measured value, and 0.65 to 1.1 for eight in ten. About a quarter of those were measured as diffusivities, which we multiplied by our own heat capacities. For 19 oxide and nitride films the median was 0.8 too, but that range was 0.5 to 1.6, and it predicted the changes between one laboratory's films no better than assuming none. In–Zn and In–Ga–Zn oxides read 0.45 to 0.75, and no oxide of Hf or Zr could be checked. Other temperatures are nearly unchecked, and the cold values can be much lower still, as Si₃N₄'s was at 100 K.", "at_300_k_w_per_m_k": 0.835, "along_x_y_and_z_at_300_k_w_per_m_k": [0.853, 0.774, 0.877], "by_temperature_w_per_m_k": {"100 K": 0.409, "150 K": 0.565, "200 K": 0.685, "250 K": 0.772, "300 K": 0.835, "400 K": 0.913, "500 K": 0.956, "600 K": 0.982}}, "dielectric_response": {"method": "Perturbation theory in r²SCAN+rVV10 by our DFT code, on a shifted 2×2×2 mesh, with the ions' part from the harmonic modes at Γ. One soft mode can dominate that part in a cell.", "known_error": "These weren't themselves checked against measurements. In 356 oxide cells both constants were a median 2% above those of a method in VASP, whose static constant erred by about 25% against measured oxides. That one was 1.6 to 1.8 times too high for five of nine films with much La or Zr, and only 0.4 to 0.6 of the four highest measured constants, those of Nb₂O₅, SrTa₂O₆, LaLuO₃ and a bismuth borate.", "electronic_dielectric_constant": 4.34, "static_dielectric_constant": 18.5, "mean_born_charges_e": {"Hf": 4.92, "O": -2.48, "Y": 3.98}}, "notes_on_the_results": {"remarks": ["1 of the 6 melts showed Bragg peaks at first, and ended amorphous only when cooled again, faster."]}, "run_times": ["r²SCAN+rVV10 relaxation, perturbation theory with a field and Allen–Feldman sums in our DFT code (100 atoms): 980 s on 16 vCPUs (AMD EPYC)."]}